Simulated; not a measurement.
{"formula": "Ag6InBi", "space_group": "Pmm2", "property": "optical response and colour of a metal", "method": {"name": "r²SCAN", "program": "dft", "known_error": "In our tests on 21 metals, its reflectance near 633 nm missed the measured one by 4 percentage points in the median, but by 19 to 28 in copper, TiN and AuAl₂, and in an earlier test by 38 in VN."}, "notes": ["The spectrum is that of independent particles, without local fields or spin–orbit coupling. The free electrons' damping isn't calculated, but taken as 0.1 eV. The transitions between bands are smeared by 0.1 eV, and their lifetimes, which would smooth peaks and dips, are left out.", "A reflectance is a flat surface's at normal incidence, and the colour is that of its mirror reflection in daylight. They and ε are means over polarisations. The film is free-standing and has that mean ε, and the sunlight is AM1.5G. The sphere is far smaller than the wavelength, and a value for a range is a mean over photon energy.", "r²SCAN puts the filled d bands of Ag too high, so any transitions from them begin too low, in a true metal by some tenths of an eV.", "The lowest plasmon is taken as the first energy at which ε₁ rises through zero with an ε₂ under 2, or under 5 if that zero is sharp."], "values": {"unscreened_plasma_energy_of_free_electrons_eV": 5.67, "least_unscreened_plasma_energy_over_polarisations_eV": 5.1, "polarisation_of_plasmon_and_onset": "along a", "lowest_plasmon_eV": null, "interband_onset_eV": null, "reflectance_percent": {"450 nm": 61, "550 nm": 68, "633 nm": 72, "650 nm": 72}, "permittivity_at_633_nm": {"ε1": -16, "ε2": 20}, "interband_ε2": {"0.5 eV": 65, "0.75 eV": 40, "1 eV": 34, "1.25 eV": 43, "1.5 eV": 40, "2 eV": 19, "3 eV": 11, "5 eV": 3.8}, "plasmonic_quality_−ε1/ε2_at_633_nm": 0.8, "colour_CIELAB": {"L*": 86, "a*": 1, "b*": 6, "C*": 6}, "sunlight_absorbed_by_an_opaque_piece_percent": 30, "daylight_through_a_10_nm_film_percent": 24, "width_of_hyperbolic_range_eV": 0.0, "absorption_of_a_small_sphere_in_water_um2_per_um3": {"400 to 700 nm": 16, "700 to 1350 nm": 3.4}, "mean_interband_ε2_from_800_to_2500_nm": 42}, "structure": {"cell": {"a": 4.821, "b": 6.184, "c": 5.223}, "sites": [["Ag", "1a", 0, 0, 0], ["Ag", "1d", 0.5, 0.5, 0.3688], ["Ag", "2g", 0, 0.2639, 0.541], ["Ag", "2h", 0.5, 0.2626, 0.8649], ["In", "1b", 0, 0.5, 0.0366], ["Bi", "1c", 0.5, 0, 0.3691]], "relaxed_in": "r²SCAN", "starting_structure": "a calculated one, made by putting other elements into a structure from the Materials Project or the Crystallography Open Database and relaxing it with the learned potential PET-OMat"}, "ground_state": {"method": "r²SCAN", "program": "dft", "energy_above_hull_meV_per_atom": 47, "magnetic_order": "none"}, "notes_on_the_results": {"notes": ["The free electrons' plasma energy is 5.67 eV (6.4 along a, 5.1 along b and 5.4 along c). The plasmon is given for light polarised along a, where the crystal conducts best. That polarisation's ε₁ first rises through zero at 8.34 eV, but with an ε₂ of 2.3 that is too damped to count as a plasmon. With such a loss a zero counts only if its width is under a fifth of its energy, and this one's width is more than that energy. That polarisation has no plasmon up to 21 eV.", "Up to 8 eV, the mean ε₂ of the transitions between bands has a local peak of 44 at 1.3 eV. For light polarised along a, the ε₂ of the transitions between bands is already over 1 at 0.3 eV, the lowest energy that is looked at, so no onset is given.", "At 633 nm, depending on the polarisation, it reflects 72% along a, 73% along b and 71% along c, a contrast of 3 points by the unrounded values.", "The absorption of a small sphere of it in water has no strong, clear peak between 0.5 and 5 eV, but rises to 133 μm² per μm³ by 5 eV. The sphere's plasmon needs ε₁ near −3.5 and a small ε₂.", "From 0.93 eV to 1.23 eV, ε₁ is negative for one polarisation and positive for another. But to count as hyperbolic it has to be larger in size than ε₂ in both, and no such range is 0.05 eV wide. Within that stretch it comes nearest at 1.08 eV, where ε is −16 + 30i along a, 12 + 47i along b and −18 + 41i along c."]}, "run_times": {"this_property": ["r²SCAN single point with independent-particle optics (8 atoms, 360 k-points, 180-point k-mesh for the optics, 119 bands, k·p interpolation between the k-points): 60 s on 4 vCPUs (AMD EPYC)."]}}